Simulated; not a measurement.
{"formula": "Mg2Pt9Bi", "space_group": "P4/mmm", "property": "electric field gradients and quadrupole couplings", "method": {"name": "r²SCAN", "program": "dft", "known_error": "These runs use's own PAW data, which differ from the ground state's."}, "notes": ["Spin–orbit coupling is left out, which can move the gradients at and beside Pt and Bi. In our tests it moved some heavy elements' by next to nothing, and Bi's in Bi₂Se₃ by over half.", "At Mg, Pt1, Pt2, Pt3 and Pt4, a coarser mesh of k-points may change the gradient by up to a quarter, or by 0.04 × 10²¹ V/m² where it is small."], "values": {"sites": {"Mg": {"Vzz_1e21_V_per_m2": -0.12, "asymmetry": 0.0, "isotope": "25Mg", "quadrupole_coupling_size_MHz": 0.572, "highest_NQR_line_MHz": 0.172}, "Pt1": {"Vzz_1e21_V_per_m2": -20.5, "asymmetry": 0.0}, "Pt2": {"Vzz_1e21_V_per_m2": -6.69, "asymmetry": 0.22}, "Pt3": {"Vzz_1e21_V_per_m2": -5.4, "asymmetry": 0.0}, "Pt4": {"Vzz_1e21_V_per_m2": -12.3, "asymmetry": 0.32}, "Bi": {"Vzz_1e21_V_per_m2": 19.3, "asymmetry": 0.0, "Vzz_axis": "along c", "isotope": "209Bi", "quadrupole_coupling_size_MHz": 197, "highest_NQR_line_MHz": 32.8}}}, "structure": {"cell": {"a": 3.976, "c": 12.106}, "sites": [["Mg", "2g", 0, 0, 0.3423], ["Pt", "1c", 0.5, 0.5, 0], ["Pt", "2e", 0, 0.5, 0.5], ["Pt", "2h", 0.5, 0.5, 0.3401], ["Pt", "4i", 0, 0.5, 0.1815], ["Bi", "1a", 0, 0, 0]], "relaxed_in": "r²SCAN", "starting_structure": "a calculated one from the Alexandria database"}, "ground_state": {"method": "r²SCAN", "program": "dft", "energy_above_hull_meV_per_atom": 28, "magnetic_order": "none"}, "notes_on_the_results": {"notes": ["The gradients are for atoms at rest. Vzz is the tensor's principal value of largest size. A coupling is the size of eQVzz/h, for the isotope's tabulated quadrupole moment Q (Stone, IAEA, INDC(NDS)-0833, 2021, and for Bi arXiv:2503.19488). A site's number counts its element's sites in the structure's order.", "By Löwdin's projections in the DFT code, Bi's p orbital along the axis of Vzz holds 0.97 electrons, and the two across it 1.00 each on average. These counts move charge from anions to cations, so they compare only between sites with like neighbours, and to about 0.03 electron. In our tests an imbalance of under 0.2 electron followed the gradient poorly.", "The gradient at Pt1, Pt2, Pt3 and Pt4 is what is left of large parts that cancel.", "We haven't compared a gradient at Pt1, Pt2, Pt3 and Pt4 with measurement, so the known error doesn't cover it."]}, "run_times": {"this_property": ["r²SCAN single point with electric field gradients (12 atoms, 972 k-points): 95 s on 4 vCPUs (Intel Xeon).", "r²SCAN single point with electric field gradients on a coarser k-mesh as a check (12 atoms, 486 k-points): 52 s on 4 vCPUs (Intel Xeon).", "r²SCAN single point (12 atoms, 486 k-points): 62 s on 4 vCPUs (Intel Xeon).", "Together these used 14 vCPU-minutes."]}}